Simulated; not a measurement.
{"formula": "Ba3InO", "space_group": "Pm-3m", "property": "surface energy and work function", "of": {"face": "(1 1 1)", "terminations": ["O, with Ba3In at 1.58 Å beneath it as cut", "Ba3In, with O at 1.58 Å beneath it as cut"]}, "method": {"name": "r²SCAN+rVV10 on a slab", "program": "dft", "known_error": "In our r²SCAN tests on four faces of Fe and Ni, work functions were 0.25 to 1.0 eV too low, and Fe's mean surface energy matched measurement; other magnets' are untested."}, "notes": ["The slab was started in the crystal's magnetic order, and no other was tried at the face.", "The surface stress is rough: in our test on one face of a metal, it went from 0.8 to 1.9 N/m with the mesh and the thickness.", "The cut breaks 11.6 Ba–In (3.87 Å) and 5.8 Ba–O (2.74 Å) bonds per nm², for the two new faces together.", "The slab's two sides differ, so its energy and stress are their means, and any pair of numbers is in the order of the terminations.", "The slab is bare and stoichiometric. A learned potential (PET-OMat) chose its cut and starting positions, from which r²SCAN+rVV10 relaxed it, with its middle held. A reconstruction may have been missed, and no other thickness was tried."], "caution": "Some of these results are doubtful; see the notes after them.", "values": {"mean_surface_energy_J_per_m2": 0.74, "work_function_eV": [2.55, 2.92], "mean_tensile_surface_stress_averaged_over_directions_N_per_m": -0.2, "outer_atoms_move_out_from_slab_middle_A": [{"O": -0.77}, {"Ba": -0.03, "In": -0.23}]}, "structure": {"cell": {"a": 5.475}, "sites": [["Ba", "3c", 0, 0.5, 0.5], ["In", "1a", 0, 0, 0], ["O", "1b", 0.5, 0.5, 0.5]], "relaxed_in": "r²SCAN+rVV10", "starting_structure": "a calculated one, made by putting other elements into a structure from the Materials Project or the Crystallography Open Database and relaxing it with the learned potential PET-OMat", "slab": {"atoms": 20, "thickness_A": 12.6, "surface_cell": {"a": 7.74, "b": 7.74, "gamma": 60.0}}}, "ground_state": {"method": "r²SCAN+rVV10", "program": "dft", "energy_above_hull_meV_per_atom": 0, "magnetic_order": "ferromagnetic"}, "notes_on_the_results": {"notes": ["Another cut of this face, which the learned potential puts about as low or lower, wasn't calculated to the end or failed a check.", "The remaining notes are on the crystal's structure and ground state.", "DFT often gives a metal weak moments that the real one lacks, so this one's may not be real."]}, "run_times": {"this_property": ["The learned potential PET-OMat, first guess at the structure, which DFT may not use (5 atoms): 8 s on 4 vCPUs (Intel Xeon).", "The learned potential PET-OMat, screening and relaxations of candidate slabs, 4 runs (at most 96 atoms): from 47 s (1 face) to 2.1 min (7 faces) on 16 vCPUs (AMD EPYC), summing to 4.7 min.", "r²SCAN+rVV10 relaxation in a fixed cell, 5 runs (spin-polarised, cell with vacuum): from 46 s (15 atoms, 35 k-points, 5 steps) to 9.9 min (40 atoms, 15 k-points, 9 steps) on 16 vCPUs, summing to 14 min.", "r²SCAN+rVV10 single point, 7 runs (spin-polarised): from 44 s (10 atoms, 100 k-points, cell with vacuum) to 3.3 min (40 atoms, 35 k-points, cell with vacuum) on 16 vCPUs, summing to 12 min.", "r²SCAN+rVV10 single point, 3 runs (5 atoms, spin-polarised): from 57 s (1,029 k-points) to 2.2 min (1,190 k-points) on 4 vCPUs (Intel Xeon), summing to 4.2 min.", "Together these used 8.5 vCPU-hours.", "These runs were for 5 cuts of its faces together."]}}